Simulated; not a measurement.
{"fragment": "Al(hfac)(CH3)", "formula": "AlC6H4O2F6", "abbreviations": {"hfac": "hexafluoroacetylacetonate, C5HO2F6"}, "face": "η₂-CuAl(001)", "about": "Part of a network of reactions for the thermal atomic layer deposition of CuAl on itself. The slab was cut from the crystal at rev-vdW-DF2's lattice (a = 12.064, b = 4.085, c = 6.914 Å), and is 11.3 Å thick, with its lowest 70% of atoms held and Al and Cu outermost. That cell is monoclinic, with β = 124.9°. In rev-vdW-DF2 it had the lowest surface energy of 43 endings of 6 low-index faces that aren't polar, each in its smallest cell, at chemical potentials midway between those of the film's equilibria with its two neighbouring solids. In rev-vdW-DF2's tests of this slab with Cl, CO and an adatom, a finer k-mesh than the energies' moved an energy of adsorption by up to 0.02 eV (1.6%), a wider cell (where the site was the same) by 0.01 eV (1.1%), and more held layers by 0.05 eV (3.6%), where the percentages are of those energies' mean size. The film is taken to be this form of the crystal, though it may grow in another, or be amorphous.", "method": "Plane-wave PAW DFT. rev-vdW-DF2 made the structures and vibrations, from starts that learned potentials proposed, and r²SCAN+rVV10, optB88-vdW and RPBE are single points on those structures. optB88-vdW is close kin to rev-vdW-DF2, so their agreement shows little, and RPBE has no dispersion, so it binds large fragments too weakly. A star marks what is adsorbed. Each fragment is alone in its cell on a clean face, where a film that grows is crowded and rough. Energies are electronic, with no zero-point energy unless they say so. The slab is Al72Cu66, with its lowest 96 atoms held, in a cell of 1.48 nm² by 30 Å, with a dipole correction. Its k-mesh is 2×2 shifted for structures and 3×3 shifted for energies, which are extrapolated from a Gaussian smearing of 0.2 eV. Each energy had a search for lower electronic states. rev-vdW-DF2's also tested for a magnet, and the other methods have spin only where it found one. Free molecules and solids were relaxed in rev-vdW-DF2 too, in cells and meshes of their own, and each method has one cutoff for them and the slab. Atoms count as bonded within 1.22 times the sum of their covalent radii plus 0.1 Å, and hollows of different stacking aren't told apart. Wavenumbers are with the slab held still, so by the reduced mass the stretch of a bond to one of its atoms is too low, by up to about half where that atom is much the lighter.", "search": "The learned potential PET-MAD relaxed 112 starts, which were made by docking it at random sites. It then tried 96 changes to the lowest. Another learned potential relaxed 144 more starts. DFT relaxed 4 of the proposed structures.", "known_errors": ["Against 9 binding energies of H, O and small molecules on Ru, Rh and Ir, derived from measurements, the mean absolute error was 0.33 eV (29% of the mean size) in rev-vdW-DF2, 0.49 (43%) in r²SCAN+rVV10, 0.33 (29%) in optB88-vdW and 0.29 (25%) in RPBE. In rev-vdW-DF2, all of them were too strong. RPBE's error is mostly that of NH₃ and two alkanes, which it binds too weakly or not at all. In rev-vdW-DF2, 7 differences between them of over 0.2 eV (0.61 on average) were 25% off, and 100% had the right sign. So rev-vdW-DF2 missed our pass mark (0.2 eV and 25%, with differences under 50% off and 85% right in sign). Trends between faces are barely tested. No measured case had a halogen, a precursor or a large ligand, or was on Mo or a compound.", "In all 26 whole reactions that were checked against tabulated enthalpies (of metal halides, carbonyls and RuO₄), all four methods put the way from the gaseous precursor to the film too far uphill, by a mean 1.6 to 1.9 eV a molecule (47% to 57% of the mean size). Their spread doesn't show this error, and how it's shared among the steps is unknown.", "A random 75 early fragments were searched again, about three times as hard and from another seed. In rev-vdW-DF2 that found a state over 0.1 eV lower (3% of a mean formation energy) in 6 of them, by at most 0.8 eV. The larger ones among them had had about 50 to 65 starts on PET-MAD, where later ones have 112."], "first_starts_that_became_something_else_on_PET-MAD": {"Al(CF2C(O)CHC(CF3)O)(CH3)* + F*": 30, "Al(CF2C(O)CHC(CF3)O)(CH3)F*": 9, "Al(hfac)* + CH3*": 4, "Al(CF2C(O)CHC(CF2)O)(CH3)F* + F*": 3, "others": 6}, "formation_energy_eV": {"reaction": "Al(solid) + 6 CH4(g) + 2 H2O(g) + 6 HF(g) → Al(hfac)(CH3)* + 15 H2(g)", "rev-vdW-DF2": 5.8, "r²SCAN+rVV10": 6.33, "optB88-vdW": 5.1, "RPBE": 9.32, "range": "4.22 eV, 64% of their mean size (1.23 eV without RPBE)", "signs": "agree"}, "in_rev-vdW-DF2": {"bonded": "Al to 2 Al and 1 Cu; O to 1 Al (×2); C to 1 Al", "bonds_to_the_slab_Å": {"Al1–Cu(s)": [2.39], "Al1–Al(s)": [2.9, 2.91], "O6–Al(s)": [1.91], "C10–Al(s)": [2.17], "O11–Al(s)": [1.94]}, "own_bonds_Å": {"Al1–C2": 1.95, "Al1–O6": 1.9, "O6–C7": 1.38, "C7–C8": 1.34, "C8–C10": 1.48, "Al1–O11": 1.88, "C10–O11": 1.46, "C10–C12": 1.52, "C12–F13": 1.36, "C12–F14": 1.37, "C12–F15": 1.36, "C7–C16": 1.5, "C16–F17": 1.35, "C16–F18": 1.38, "C16–F19": 1.35}, "bader_charge_e": -1.22, "bader_charges_e": {"Al1": 2.2, "C2": -0.72, "O6": -1.45, "C7": 0.48, "C8": -0.03, "C10": 0.0, "O11": -1.41, "C12": 1.7, "F13": -0.62, "F14": -0.66, "F15": -0.64, "C16": 1.71, "F17": -0.62, "F18": -0.65, "F19": -0.63}, "work_function_eV": {"clean": 4.1, "with_it": 4.45}, "d_band_centre_of_the_bonded_atoms_when_clean_eV": -3.42, "largest_move_of_a_slab_atom_Å": 0.42, "poses_and_their_eV_above_it_on_the_structures_mesh": [["Al to 2 Al and 1 Cu; O to 1 Al (×2); C to 1 Al", 0.0], ["Al to 1 Al and 1 Cu; O to 1 Al (×2); C to 1 Al", 0.16]], "structure_Å": "Al1 0.00 0.00 2.15; C2 0.81 0.14 3.92; H3 0.04 0.07 4.70; H4 1.34 1.09 4.05; H5 1.53 -0.67 4.09; O6 -1.47 1.20 1.98; C7 -2.59 0.85 2.72; C8 -3.01 -0.42 2.82; H9 -3.90 -0.61 3.41; C10 -2.45 -1.58 2.10; O11 -1.01 -1.56 1.87; C12 -2.71 -2.84 2.93; F13 -2.20 -2.74 4.19; F14 -2.13 -3.95 2.39; F15 -4.04 -3.09 3.06; C16 -3.24 2.01 3.41; F17 -2.38 2.67 4.22; F18 -3.68 2.95 2.49; F19 -4.31 1.64 4.13; Cu(s) 0.76 0.19 -0.11; Al(s) -0.18 -2.17 0.23; Al(s) -1.32 1.64 0.13; Al(s) -3.47 -1.38 0.20"}, "run_times": ["a search for a fragment's poses with the learned potential PET-MAD (157 atoms): 1,640 s on 16 vCPUs (AMD EPYC).", "relaxations with a learned potential, and not DFT (157 atoms): 20 s on one shared H100.", "rev-vdW-DF2 relaxation of a slab, 5 runs (138 to 157 atoms): 83 to 487 s each on 16 vCPUs (AMD EPYC, Intel Xeon).", "rev-vdW-DF2 single point on a slab, with a search for lower electronic states, 2 runs (138 atoms): 58 to 892 s each on 16 vCPUs (AMD EPYC, Intel Xeon).", "r²SCAN+rVV10 single point on a slab, with a search for lower electronic states, 2 runs (138 to 157 atoms): 311 to 565 s each on 16 vCPUs (AMD EPYC, Intel Xeon).", "optB88-vdW single point on a slab, with a search for lower electronic states, 2 runs (138 to 157 atoms): 142 to 238 s each on 16 vCPUs (Intel Xeon).", "RPBE single point on a slab, with a search for lower electronic states, 2 runs (138 to 157 atoms): 91 to 166 s each on 16 vCPUs (AMD EPYC, Intel Xeon).", "a run of the DFT code that needed more memory (157 atoms): 1,167 s on 16 vCPUs (Intel Xeon).", "rev-vdW-DF2 single point on a slab, with a search for lower electronic states (157 atoms): 741 s on 32 vCPUs (Intel Xeon).", "rev-vdW-DF2 force constants of an adsorbate by finite differences in the DFT code, 4 runs (157 atoms): 1,189 to 2,462 s each on 16 vCPUs (AMD EPYC, Intel Xeon)."]}